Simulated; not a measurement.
{"material": "amorphous Ti₂Y₂O₇ on Ge₇Sn", "family": "amorphous insulators on silicon, germanium and other cubic channels", "design": {"channel": "Ge7Sn", "host": "Y", "guest": "Ti", "share": 0.5, "nitrogen": 0}, "what": "one cell of amorphous Ti₂Y₂O₇", "formula": "Ti18Y18O63", "method": "Quenched from the melt with the learned potential PET-MAD, which also gave the vibrations, and relaxed with its cell in r²SCAN (our DFT code). The gap with vibrations is from one snapshot, so its difference from the gap at rest is noisy. A gap is at Γ. It passes over one filled level for every 20 anions, and up to as many empty ones that are spread over fewer than ten atoms. The optical permittivity is from r²SCAN in VASP.", "check_against_measurements": {"summary": "This method failed its check, against internal photoemission from one group on 12 channels and photoemission from seven groups on silicon. Between channels, a change in the insulator's conduction edge over the channel's valence edge was 0.68 eV off (root mean square), where 0.5 was allowed and predicting no change gives 0.70. A change of insulator was 0.69 eV off for electrons, against 0.64, and 0.87 for holes, against 0.92. Without silica, both were about twice as far off as predicting no change. Against internal photoemission, the conduction edges of insulators other than silica lay 0.5 eV too low on silicon, on average, and 0.5 eV too high on germanium. Barriers for holes were 0.7 eV too high on average, and Al₂O₃'s and HfO₂'s on silicon 0.9 to 2.3 eV too high. Nine of the alloy channels weren't compared, SiGe among them. The channel's gap, which the barrier for electrons subtracts, is unchecked, as are the density, the permittivity and the bonds.", "properties": {}}, "caveats": ["By our own rule, a cell is partly crystallised if its cations' strongest Bragg peak is over half a perfect crystal's. Glassy ones have 0.15 to 0.4 of it, and some lie between.", "The hybrid's gaps of these glasses can miss those of real films by about 2 eV either way. Silica's is 9.9 eV against a measured 8.9 (Afanas'ev and Stesmans, 2000)."], "quench_ps": 13.8, "partly_crystallised": false, "density_g_cm3": 4.31, "optical_permittivity_zz": 4.113, "gap_ev": {"r2scan": 3.654, "hse06": 4.744, "dielectric_dependent_pbe0": 5.447, "dielectric_dependent_pbe0_with_vibrations": 5.186}, "cations": {"Ti": {"anions_around": 5.278, "median_bond_angstrom": 1.926}, "Y": {"anions_around": 6.889, "median_bond_angstrom": 2.334}}, "largest_force_left_ev_angstrom": 0.031, "structure_from_learned_potential": {"lattice_angstrom": [[11.027, 0.0, 0.0], [0.0, 11.027, 0.0], [0.0, 0.0, 11.027]], "sites_fractional": [["O", 0.4051, 0.1349, 0.0161], ["Ti", 0.5529, 0.4851, 0.9219], ["Ti", 0.9774, 0.5172, 0.962], ["O", 0.1227, 0.7995, 0.8438], ["O", 0.063, 0.6566, 0.0823], ["O", 0.0233, 0.103, 0.7594], ["O", 0.9149, 0.3835, 0.8859], ["Ti", 0.3663, 0.5036, 0.2832], ["O", 0.8642, 0.5485, 0.6228], ["O", 0.0999, 0.5556, 0.8597], ["Y", 0.571, 0.8073, 0.7632], ["O", 0.6126, 0.6454, 0.9043], ["O", 0.2614, 0.841, 0.4164], ["O", 0.2491, 0.2407, 0.8439], ["O", 0.8267, 0.2553, 0.5122], ["Ti", 0.7692, 0.6316, 0.5107], ["O", 0.4755, 0.3618, 0.3625], ["O", 0.7049, 0.9946, 0.1817], ["Y", 0.5993, 0.1263, 0.6783], ["O", 0.0947, 0.619, 0.3651], ["O", 0.0278, 0.3457, 0.4045], ["Ti", 0.593, 0.8837, 0.4827], ["O", 0.7445, 0.7282, 0.1329], ["O", 0.9653, 0.9085, 0.9984], ["Y", 0.3476, 0.8519, 0.2194], ["O", 0.8999, 0.1505, 0.9952], ["O", 0.2112, 0.0001, 0.8841], ["O", 0.8503, 0.4969, 0.3511], ["Y", 0.2532, 0.5597, 0.005], ["Y", 0.3065, 0.209, 0.1874], ["Ti", 0.0956, 0.8103, 0.0337], ["Y", 0.0398, 0.4952, 0.2357], ["O", 0.4894, 0.9125, 0.0939], ["O", 0.6478, 0.0939, 0.9358], ["O", 0.7509, 0.937, 0.4217], ["O", 0.3511, 0.389, 0.6019], ["O", 0.5262, 0.8402, 0.3474], ["Ti", 0.7517, 0.5729, 0.2316], ["O", 0.5847, 0.2967, 0.5799], ["O", 0.862, 0.5122, 0.1132], ["O", 0.7706, 0.2034, 0.7556], ["Y", 0.0176, 0.186, 0.5652], ["Ti", 0.7524, 0.7159, 0.9665], ["O", 0.4677, 0.8679, 0.5945], ["Y", 0.9811, 0.0497, 0.1519], ["Y", 0.0037, 0.6708, 0.7188], ["Ti", 0.5669, 0.3547, 0.2017], ["O", 0.8883, 0.1665, 0.2928], ["Y", 0.069, 0.2471, 0.9321], ["Y", 0.6803, 0.1219, 0.3373], ["O", 0.5959, 0.5275, 0.2326], ["Ti", 0.2668, 0.2668, 0.6741], ["O", 0.1566, 0.6355, 0.6045], ["O", 0.916, 0.7546, 0.5204], ["Y", 0.8363, 0.0138, 0.8533], ["Y", 0.0669, 0.8059, 0.3798], ["O", 0.7093, 0.3164, 0.2866], ["O", 0.8777, 0.6445, 0.8885], ["O", 0.1008, 0.4221, 0.0517], ["O", 0.3782, 0.562, 0.4498], ["Y", 0.1701, 0.4715, 0.4989], ["Ti", 0.4984, 0.4194, 0.5124], ["O", 0.5425, 0.1782, 0.196], ["Y", 0.7552, 0.3841, 0.6559], ["O", 0.1405, 0.8846, 0.1777], ["Ti", 0.3011, 0.8335, 0.8504], ["O", 0.7201, 0.8537, 0.8947], ["Y", 0.7524, 0.2754, 0.9411], ["Ti", 0.7596, 0.8529, 0.2592], ["O", 0.7467, 0.7007, 0.3524], ["Ti", 0.5594, 0.0507, 0.073], ["Ti", 0.8567, 0.9019, 0.571], ["Ti", 0.0982, 0.9503, 0.7538], ["O", 0.1334, 0.1676, 0.105], ["O", 0.621, 0.3845, 0.0434], ["O", 0.2791, 0.7732, 0.0041], ["O", 0.3279, 0.6327, 0.1923], ["Ti", 0.3465, 0.0976, 0.8686], ["O", 0.5518, 0.0567, 0.4845], ["O", 0.4035, 0.3933, 0.1485], ["Y", 0.3237, 0.7234, 0.5658], ["O", 0.6821, 0.7541, 0.5853], ["O", 0.4359, 0.9416, 0.8436], ["O", 0.7198, 0.9669, 0.6699], ["O", 0.2225, 0.9075, 0.6584], ["Ti", 0.8671, 0.3159, 0.3663], ["O", 0.6404, 0.5184, 0.5323], ["O", 0.1156, 0.3397, 0.6553], ["O", 0.398, 0.4825, 0.9006], ["O", 0.9823, 0.9899, 0.5145], ["O", 0.3297, 0.051, 0.2979], ["O", 0.6355, 0.4032, 0.8109], ["O", 0.4025, 0.1431, 0.7097], ["Y", 0.3401, 0.0172, 0.4924], ["O", 0.2168, 0.16, 0.5507], ["O", 0.2291, 0.4158, 0.3017], ["O", 0.9159, 0.8759, 0.2586], ["O", 0.3825, 0.7182, 0.7678], ["O", 0.9397, 0.8753, 0.7266]]}, "structure_after_r2scan": {"lattice_angstrom": [[10.989, 0.151, -0.155], [0.151, 11.072, -0.073], [-0.155, -0.073, 10.991]], "sites_fractional": [["O", 0.4034, 0.1385, 0.0141], ["Ti", 0.5516, 0.489, 0.9158], ["Ti", 0.9786, 0.5154, 0.9582], ["O", 0.1295, 0.7972, 0.8444], ["O", 0.0653, 0.6546, 0.0784], ["O", 0.0233, 0.1011, 0.7588], ["O", 0.9098, 0.3825, 0.8828], ["Ti", 0.3616, 0.5039, 0.2893], ["O", 0.87, 0.5447, 0.6212], ["O", 0.1007, 0.548, 0.8592], ["Y", 0.5738, 0.8089, 0.76], ["O", 0.6169, 0.645, 0.9008], ["O", 0.2609, 0.8415, 0.4153], ["O", 0.2446, 0.2364, 0.8397], ["O", 0.8308, 0.2609, 0.5141], ["Ti", 0.7732, 0.6245, 0.506], ["O", 0.4813, 0.37, 0.36], ["O", 0.7029, 0.0008, 0.1857], ["Y", 0.5994, 0.1296, 0.6774], ["O", 0.0912, 0.6179, 0.3649], ["O", 0.0255, 0.3527, 0.3965], ["Ti", 0.5937, 0.882, 0.4811], ["O", 0.7407, 0.7352, 0.1318], ["O", 0.9679, 0.9089, 0.9965], ["Y", 0.3471, 0.8518, 0.2194], ["O", 0.901, 0.1503, 0.9973], ["O", 0.2141, 0.9966, 0.8845], ["O", 0.8396, 0.5027, 0.3561], ["Y", 0.2549, 0.5508, 0.0148], ["Y", 0.3076, 0.2102, 0.1891], ["Ti", 0.0981, 0.8069, 0.0329], ["Y", 0.0359, 0.493, 0.236], ["O", 0.4875, 0.9189, 0.0979], ["O", 0.6474, 0.0957, 0.9378], ["O", 0.7496, 0.9387, 0.4218], ["O", 0.352, 0.3814, 0.5978], ["O", 0.5191, 0.8397, 0.348], ["Ti", 0.7476, 0.5808, 0.2286], ["O", 0.5919, 0.2957, 0.5747], ["O", 0.8592, 0.5185, 0.1115], ["O", 0.771, 0.2012, 0.7582], ["Y", 0.0178, 0.1789, 0.5642], ["Ti", 0.7548, 0.7151, 0.9661], ["O", 0.4691, 0.8696, 0.5924], ["Y", 0.9862, 0.0495, 0.154], ["Y", 0.0065, 0.6695, 0.7191], ["Ti", 0.564, 0.3597, 0.1971], ["O", 0.8923, 0.1646, 0.3001], ["Y", 0.0671, 0.2421, 0.9317], ["Y", 0.6779, 0.1266, 0.3431], ["O", 0.595, 0.5312, 0.2262], ["Ti", 0.2662, 0.2654, 0.6717], ["O", 0.1593, 0.6377, 0.6053], ["O", 0.9165, 0.7491, 0.5215], ["Y", 0.8361, 0.0117, 0.8547], ["Y", 0.0665, 0.8048, 0.3853], ["O", 0.7104, 0.3162, 0.2789], ["O", 0.8806, 0.6455, 0.8852], ["O", 0.0998, 0.4188, 0.053], ["O", 0.3776, 0.5611, 0.4565], ["Y", 0.169, 0.4712, 0.5006], ["Ti", 0.5009, 0.4215, 0.5149], ["O", 0.5373, 0.1832, 0.1979], ["Y", 0.7618, 0.3841, 0.6629], ["O", 0.1409, 0.8839, 0.1769], ["Ti", 0.3066, 0.8299, 0.8586], ["O", 0.722, 0.853, 0.8954], ["Y", 0.7504, 0.274, 0.9431], ["Ti", 0.7618, 0.8577, 0.2595], ["O", 0.7439, 0.7073, 0.3505], ["Ti", 0.5582, 0.0537, 0.0743], ["Ti", 0.8549, 0.8965, 0.5739], ["Ti", 0.0997, 0.9472, 0.7527], ["O", 0.1345, 0.1653, 0.1052], ["O", 0.614, 0.3857, 0.0388], ["O", 0.2847, 0.768, 0.0099], ["O", 0.3222, 0.6335, 0.2008], ["Ti", 0.3471, 0.0941, 0.8659], ["O", 0.5509, 0.0565, 0.4839], ["O", 0.3957, 0.4, 0.1461], ["Y", 0.3238, 0.7254, 0.5681], ["O", 0.6875, 0.755, 0.5821], ["O", 0.4382, 0.9392, 0.8467], ["O", 0.7201, 0.9668, 0.6714], ["O", 0.22, 0.9066, 0.6546], ["Ti", 0.866, 0.3174, 0.3663], ["O", 0.6408, 0.5199, 0.537], ["O", 0.1131, 0.3392, 0.6486], ["O", 0.3955, 0.4896, 0.8959], ["O", 0.9803, 0.983, 0.5202], ["O", 0.3275, 0.0521, 0.2973], ["O", 0.6293, 0.401, 0.8058], ["O", 0.4029, 0.1401, 0.709], ["Y", 0.3412, 0.0153, 0.4908], ["O", 0.2149, 0.1571, 0.5484], ["O", 0.2282, 0.4142, 0.305], ["O", 0.9182, 0.8793, 0.2593], ["O", 0.3892, 0.7207, 0.7673], ["O", 0.9405, 0.8722, 0.7295]]}, "run_times": ["r²SCAN and HSE06 on the channel's crystal in our DFT code (8 atoms): 55 s on 16 vCPUs (Intel Xeon).", "melt, quench and vibrations of the glass with PET-MAD, 6 runs (99 atoms): 2,020 to 2,360 s each on 4 vCPUs (AMD EPYC).", "r²SCAN relaxation of the glass in our DFT code, 6 runs (99 atoms): 101 to 805 s each on 16 vCPUs (AMD EPYC, Intel Xeon).", "levels of the glass in our DFT code, once with HSE06 and twice with dielectric-dependent PBE0, 6 runs (99 atoms): 215 to 1,195 s each on 16 vCPUs (AMD EPYC, Intel Xeon).", "melt and quench of the insulator on the channel with PET-MAD, 10 runs (236 atoms): 1,114 to 2,217 s each on 16 vCPUs (AMD EPYC).", "r²SCAN relaxation of the stack in our DFT code, 10 runs (236 atoms): 266 to 1,112 s each on 16 vCPUs (AMD EPYC, Intel Xeon)."]}